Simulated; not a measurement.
{"formula": "La2NiIrGa", "space_group": "P4/nmm", "property": "plasma frequency and Fermi velocity", "method": {"name": "r²SCAN", "program": "The DFT code and BoltzTraP2 26.3.1", "known_error": "In our tests on 28 metals, its plasma frequencies missed the measured ones by 13% in the median and were mostly too high, most of all in the magnets Fe and FeSn, at 1.7 and 2.6 times the measured."}, "notes": ["BoltzTraP2 interpolated the bands from 576 irreducible k-points. The sums over the Fermi surface are at 300 K, without spin–orbit coupling. The plasma frequency is Drude's, unscreened. All electrons are taken to have one mean free path λ, which isn't calculated. Correlations that make electrons heavier are left out."], "structure": {"origin_choice": 2, "cell": {"a": 4.211, "c": 13.308}, "sites": [["La", "2c", 0.25, 0.25, 0.176], ["La", "2c", 0.25, 0.25, 0.6038], ["Ni", "2a", 0.75, 0.25, 0], ["Ir", "2c", 0.25, 0.25, 0.3813], ["Ga", "2c", 0.25, 0.25, 0.9128]], "relaxed_in": "r²SCAN", "starting_structure": "a calculated one from the Alexandria database"}, "values": {"plasma_frequency_eV": 3.01, "rms_fermi_velocity_1e5_m_per_s": 3.5, "resistivity_times_mean_free_path_1e-16_ohm_m2": 21.0, "lowest_plasma_frequency_eV": 1.82, "highest_plasma_frequency_eV": 3.46, "resistivity_times_mean_free_path_along_best_axis_1e-16_ohm_m2": 16.5, "resistivity_times_mean_free_path_along_worst_axis_1e-16_ohm_m2": 46.4}, "ground_state": {"method": "r²SCAN", "program": "dft", "energy_above_hull_meV_per_atom": 51, "magnetic_order": "none"}, "notes_on_the_results": {"notes": ["The plasma frequency is 3.46 eV in the ab plane and 1.82 along c, with a root mean square of 3.01. On their own k-mesh, these sums have 0.67 states per eV and atom at the Fermi level.", "The resistivity times λ is 16.5 × 10⁻¹⁶ Ω m² in the ab plane and 46.4 along c, with a harmonic mean of 21.0."]}, "run_times": {"this_property": ["r²SCAN single point with band energies (10 atoms, 196 k-points, bands at 45 k-points): 24 s on 4 vCPUs (Intel Xeon).", "r²SCAN single point with band energies, 6 runs (10 atoms, 196 k-points): from 13 s (bands at 98 k-points) to 22 s (bands at 576 k-points) on 16 vCPUs (AMD EPYC), summing to 1.9 min.", "BoltzTraP2, band interpolation and Boltzmann transport, 4 runs (10 atoms): from 3 s (5 bands, 45 irreducible k-points) to 4 s (6 bands, 576 irreducible k-points) on 4 vCPUs (Intel Xeon), summing to 13 s.", "Together these used 32 vCPU-minutes."]}}